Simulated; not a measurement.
{"formula": "FrYbCoSe3", "space_group": "Cmcm", "property": "magnetic ground state among collinear orders", "method": {"name": "r²SCAN+rVV10", "program": "dft", "known_error": "On compounds of Ce, Yb and the actinides in our tests, it told rightly whether a magnet has a net moment or is an antiferromagnet in 29 of 41, and gave moments to 30 of 43 that have no magnetic order."}, "notes": ["The moments are spins alone, and a site's is that within a sphere whose radius is about 0.4 of its atom's shortest bond.", "A label such as Se1 counts that element's sites, in the structure's order.", "The values with spin–orbit coupling rest on a further run, with no atom moved and the spins started along c. All the others leave it out.", "Moments that are too large can reverse the polarisation's sign, as they do in iron.", "One compound that might be among its lowest competing phases, FrYb₃Se₅ (structure by analogy, space group Pnma, with 36 atoms in its primitive cell), went uncalculated, so the energy above the hull may be too low.", "Nearly all the compounds of Fr from which the hull is built are copies of like elements' compounds, so a missing competing phase is likelier than usual.", "r²SCAN binds trivalent Yb too weakly, by about 0.6 eV for each Yb atom beyond its usual error, and divalent YbCl₂ by 0.4, in our tests against measurement. It also puts Yb's filled 4f levels too high, which narrows the gap of a compound of divalent Yb or closes it.", "In our tests, without rVV10, r²SCAN made most magnetic metals' net moments too large, a few by over half. A weak moment can be several times too large, and even a large one may not be real."], "caution": "Some of these results are doubtful; see the notes after them.", "structure": {"cell": {"a": 4.036, "b": 16.201, "c": 10.794}, "sites": [["Fr", "4c", 0, 0.2633, 0.25], ["Yb", "4a", 0, 0, 0], ["Co", "4c", 0, 0.539, 0.25], ["Se", "4c", 0, 0.9523, 0.25], ["Se", "8f", 0, 0.3838, 0.5629]], "relaxed_in": "r²SCAN+rVV10", "starting_structure": "a guess, made by putting other elements into another crystal's structure, with its cell estimated from like compounds, by learned potentials and a fit to DFT's volumes"}, "values": {"magnetic_order": "ferrimagnetic", "kind_of_order_is_decided_in_this_method": false, "net_moment_μB_per_formula_unit": 0.84, "magnetisation_T": 0.055, "site_moments_μB": {"Yb": 0.6, "Co": [2.35, -2.24], "Se1": 0.03, "Se2": [0.1, -0.03]}, "spin_polarisation_at_fermi_level_percent": -53, "with_spin_orbit": {"sizes_of_spin_moments_μB": {"Yb": 0.51, "Co": 2.29}, "net_spin_moment_μB_per_formula_unit": 0.7}, "without_it_on_the_same_k_points": {"sizes_of_spin_moments_μB": {"Yb": 0.6, "Co": 2.3}, "net_spin_moment_μB_per_formula_unit": 0.78}, "list_of_orders": [{"order": "spins opposed in all of the Co–Co pairs at 4.09 Å, none at 5.52 Å, all of the Yb–Yb pairs at 4.09 Å and all at 5.39 Å", "energy_meV_per_magnetic_atom": -28}, {"order": "spins opposed in none of the Co–Co pairs at 4.09 Å, all at 5.52 Å, none of the Yb–Yb pairs at 4.09 Å and none at 5.39 Å", "energy_meV_per_magnetic_atom": -20}, {"order": "spins opposed in none of the Co–Co pairs at 4.09 Å, all at 5.52 Å, none of the Yb–Yb pairs at 4.09 Å and all at 5.39 Å", "energy_meV_per_magnetic_atom": -18.2}, {"order": "Co opposed to Yb", "energy_meV_per_magnetic_atom": -9.3}, {"order": "parallel spins", "energy_meV_per_magnetic_atom": 0}]}, "ground_state": {"method": "r²SCAN+rVV10", "program": "dft", "energy_above_hull_meV_per_atom": 0}, "notes_on_the_results": {"notes": ["By their coarse meshes of k-points, the list's energies can be several meV off.", "The polarisation is averaged over about 0.1 eV, and is negative since it favours the minority spin.", "The magnetic order is undecided, since the lowest states are too close to rank with confidence. One of them has opposed spins and no net moment, and the values are for another. Co spins are opposed in all of the Co–Co pairs at 4.04 Å and in none at 5.54 Å.", "This is the lowest state found from 11 collinear starts. The list's distances and energies, per Yb or Co atom, are from rougher runs with fewer k-points, on the structure relaxed from parallel spins. The order that ends lowest has all of Co–Co at 4.09 Å, none at 5.52 Å, none of Yb–Yb at 4.09 Å and none at 5.39 Å opposed. With the two compared states relaxed and with the full k-points, this state lies 31 meV per Yb or Co atom below parallel spins. The list leaves out further states, from −17.0 up.", "In its magnetic order, a distortion shifts atoms by up to 0.03 Å, which is averaged out in the structure that is given.", "It isn't a half-metal: the majority spin has a gap of 1.00 eV, but the Fermi level lies 0.13 eV below it.", "With an open 4f shell on Yb, the crystal may really have a gap: in our tests r²SCAN left none in NaYbS₂, to which HSE06 gave 2.2 eV."]}}